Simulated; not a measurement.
{"formula": "Hf3ZrRu4", "space_group": "Pmmm", "property": "relaxed structure and formation energy", "method": {"name": "r²SCAN", "program": "dft", "known_error": "On alloys and other crystals with few anions or none in our tests, it missed measured formation enthalpies by 0.05 eV per atom and volumes by 1.5% on average. Its competing phases and elements may have used any of our builds. Put on one zero, their energies agreed within 0.13 meV per atom in nine of ten, but about one magnetic run in fifty ended in another state."}, "notes": ["A learned potential took the relaxation's first steps, and DFT finished it. No distortion of lower symmetry was looked for, except any that an order of spins or orbitals brings, so the crystal may be unstable against one.", "The values with spin–orbit coupling rest on a further run, with no atom moved. All the others leave it out.", "The hull is built from a list of measured and predicted phases of these elements, in the same method. Most of those were relaxed by a learned potential and then loosely by DFT, which in a few left the potential's cell as it was.", "In our tests the cohesive energies of 22 transition metals missed by 0.4 eV per atom on average, and a compound carries its elements' errors in proportion.", "The states at the Fermi level are averaged over about 0.1 eV.", "A label such as Hf1 counts that element's sites, in the structure's order.", "The formation energy is relative to hcp Hf, ω-Zr (lower in r²SCAN than its usual form) and hcp Ru.", "Our list of phases has no other structure of this formula, so none was compared."], "values": {"formation_energy_eV_per_atom": -0.825, "energy_above_hull_meV_per_atom": 2, "cohesive_energy_eV_per_atom": 7.07, "band_gap_eV": 0.0, "states_at_fermi_level_per_eV_per_atom": 0.18, "unenhanced_sommerfeld_coefficient_mJ_per_K2_per_mol_of_atoms": 0.43, "density_g_per_cm3": 12.61, "volume_Å3_per_atom": 16.97, "magnetic_order": "none", "formation_energy_with_spin_orbit_eV_per_atom": -0.832, "band_gap_with_spin_orbit_eV": 0.0, "states_at_fermi_level_with_spin_orbit_per_eV_per_atom": 0.18, "dimensions_of_bonding": 3, "is_polar": false, "nearest_neighbours_Å": {"Hf–Ru": 2.79, "Zr–Ru": 2.8}, "neighbours": {"Hf1": "8 Ru (4 at 2.79 and 4 at 2.80 Å) and 6 Hf (4 at 3.23 and 2 at 3.24 Å)", "Hf2": "8 Ru (6 at 2.80 and 2 at 2.81 Å), 4 Hf (2 at 3.23 and 2 at 3.24 Å) and 2 Zr at 3.24 Å", "Zr": "8 Ru (4 at 2.80 and 4 at 2.82 Å), 2 Zr at 3.24 Å and 4 Hf at 3.24 Å", "Ru1": "8 Hf at 2.80 Å and 6 Ru (4 at 3.23 and 2 at 3.24 Å)", "Ru2": "4 Zr at 2.80 Å, 4 Hf at 2.81 Å and 6 Ru (2 at 3.24 and 4 at 3.25 Å)", "Ru3": "6 Hf (2 at 2.79 and 4 at 2.80 Å), 2 Zr at 2.82 Å and 6 Ru (2 at 3.23, 2 at 3.24 and 2 at 3.25 Å)"}, "lowest_mixture_of_other_formulas": [{"formula": "HfRu", "space_group": "Pm-3m", "share_of_atoms": 0.5, "formation_energy_eV_per_atom": -0.864, "structure_is_from": "the Materials Project"}, {"formula": "HfZrRu2", "space_group": "Fm-3m", "share_of_atoms": 0.5, "formation_energy_eV_per_atom": -0.79, "structure_is_from": "the Materials Project"}], "energy_above_that_mixture_meV_per_atom": 2}, "structure": {"cell": {"a": 3.239, "b": 4.577, "c": 9.158}, "sites": [["Hf", "1a", 0, 0, 0], ["Hf", "2r", 0, 0.5, 0.249], ["Zr", "1c", 0, 0, 0.5], ["Ru", "1f", 0.5, 0.5, 0], ["Ru", "1h", 0.5, 0.5, 0.5], ["Ru", "2s", 0.5, 0, 0.2484]], "relaxed_in": "r²SCAN", "before_relaxation": {"source": "a calculated one from the Alexandria database", "space_group": "Pmmm", "cell": {"a": 3.242, "b": 4.605, "c": 9.213}, "sites": [["Hf", "1a", 0, 0, 0], ["Hf", "2r", 0, 0.5, 0.2489], ["Zr", "1c", 0, 0, 0.5], ["Ru", "1f", 0.5, 0.5, 0], ["Ru", "1h", 0.5, 0.5, 0.5], ["Ru", "2s", 0.5, 0, 0.2477]]}}, "notes_on_the_results": {"notes": ["The relaxed crystal is itself among the listed phases, one from Alexandria.", "No lower state came from starting with parallel spins.", "Its electrons could fill whole bands, but these overlap the next by at least 1.77 eV."]}, "run_times": {"relaxation_and_ground_state": ["The learned potential PET-MAD, first guess at the structure, which DFT may not use (8 atoms): 12 s on 4 vCPUs (AMD EPYC).", "r²SCAN single point, 5 runs (8 atoms): from 6 s (240 k-points, light settings) to 35 s (64 k-points, spin-polarised) on 4 vCPUs, summing to 98 s.", "r²SCAN relaxation, 2 runs (8 atoms): 8 s (288 k-points, 5 steps) and 13 s (640 k-points, 4 steps) on 16 vCPUs (AMD EPYC).", "r²SCAN single point with band energies (8 atoms, 324 k-points, bands at 269 k-points): 7 s on 16 vCPUs (AMD EPYC).", "r²SCAN single point with density of states (8 atoms, 180 k-points, 1,440-point k-mesh for the density of states): 10 s on 16 vCPUs (AMD EPYC).", "r²SCAN+SOC single point with density of states (8 atoms, 180 k-points, 1,440-point k-mesh for the density of states): 25 s on 16 vCPUs (AMD EPYC).", "Together these used 24 vCPU-minutes."]}}